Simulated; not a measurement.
{"formula": "TaNbPdPt", "space_group": "P4mm", "property": "electric field gradients and quadrupole couplings", "method": {"name": "r²SCAN", "program": "our DFT code", "known_error": "These runs use's own PAW data, which differ from the ground state's."}, "notes": ["The gradients are for atoms at rest. Vzz is the tensor's principal value of largest size. A coupling is the size of eQVzz/h, for the isotope's tabulated quadrupole moment Q (Stone, IAEA, INDC(NDS)-0833, 2021).", "Spin–orbit coupling is left out, which can move the gradients at and beside Ta and Pt. In our tests it moved some heavy elements' by next to nothing, and Bi's in Bi₂Se₃ by over half.", "We haven't compared a gradient at Pt with measurement, so the known error doesn't cover it."], "caution": "Some of these results are doubtful; see the notes after them.", "structure": {"cell": {"a": 3.326, "c": 6.011}, "sites": [["Ta", "1a", 0, 0, 0], ["Nb", "1b", 0.5, 0.5, 0.2945], ["Pd", "1a", 0, 0, 0.5169], ["Pt", "1b", 0.5, 0.5, 0.7834]], "relaxed_in": "r²SCAN", "starting_structure": "a calculated one from the Alexandria database"}, "values": {"sites": {"Ta": {"Vzz_1e21_V_per_m2": 5.53, "asymmetry": 0.0, "isotope": "181Ta", "quadrupole_coupling_size_MHz": 424, "highest_NQR_line_MHz": 90.8}, "Nb": {"Vzz_1e21_V_per_m2": 1.37, "asymmetry": 0.0, "isotope": "93Nb", "quadrupole_coupling_size_MHz": 10.6, "highest_NQR_line_MHz": 1.77}, "Pd": {"Vzz_1e21_V_per_m2": -6.1, "asymmetry": 0.0, "isotope": "105Pd", "quadrupole_coupling_size_MHz": 97.4, "highest_NQR_line_MHz": 29.2}, "Pt": {"Vzz_1e21_V_per_m2": -21.8, "asymmetry": 0.0, "Vzz_axis": "along c (towards a neighbouring Nb)"}}}, "ground_state": {"method": "r²SCAN", "program": "our DFT code", "energy_above_hull_meV_per_atom": 58, "magnetic_order": "none"}, "notes_on_the_results": {"notes": ["By Löwdin's projections in our DFT code, Pt's d orbitals hold 8.88 electrons, and dxy + dx²−y² − (dxz + dyz)/2 − dz² is +0.03, with z along the axis of Vzz. These counts move charge from anions to cations, so they compare only between sites with like neighbours, and to about 0.03 electron. A positive imbalance makes Vzz more positive, but uneven p orbitals, which aren't counted, often outweigh it.", "The gradient at Pd and Pt is what is left of large parts that cancel. In our repeats of gradients over 0.3 × 10²¹ V/m² that passed our other checks, our DFT code's and VASP's sizes differed by over a quarter at 3 of 36 sites of Pd.", "At Ta, Nb and Pd, a coarser mesh of k-points may change the gradient by up to a quarter, or by 0.04 × 10²¹ V/m² where it is small."]}, "run_times": {"this_property": ["Our DFT code, r²SCAN single point with electric field gradients (4 atoms, 14,976 k-points): 4.6 min on 4 vCPUs (Intel Xeon).", "Our DFT code, r²SCAN single point with electric field gradients on a coarser k-mesh as a check (4 atoms, 5,832 k-points): 1.7 min on 4 vCPUs (Intel Xeon).", "Our DFT code, r²SCAN single point (4 atoms, 3,150 k-points): 51 s on 4 vCPUs (Intel Xeon).", "Together these used 29 vCPU-minutes."]}}